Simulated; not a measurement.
{"formula": "BiO(IO3)", "space_group": "Pca2_1", "property": "effective masses", "method": {"name": "r²SCAN+rVV10 without spin–orbit coupling or phonons, as the bare bands' conductivity masses, averaged over each edge's carriers at 300 K", "program": "The DFT code and BoltzTraP2 26.3.1"}, "notes": ["The layers lie in the ac plane.", "A carrier's mass is the harmonic mean over directions.", "The distance to the next band is the least at one k-point, among the states within 0.1 eV of the edge.", "Spin–orbit coupling on its heavy atoms can change the masses markedly.", "Coordinates of k are in the reciprocal axes of the conventional cell.", "The remaining notes are on the crystal's structure and ground state.", "Without spin–orbit coupling, a wide gap in r²SCAN+rVV10 of an oxide of Bi is typically within about 10% of the measured edge of absorption.", "With spin–orbit coupling a gap in r²SCAN+rVV10 is usually too narrow, so it needn't be nearer the real one than the gap without."], "caution": "Some of these results are doubtful; see the notes after them.", "structure": {"cell": {"a": 5.621, "b": 11.016, "c": 5.702}, "sites": [["Bi", "4a", 0.016, 0.1102, 0], ["I", "4a", 0.0021, 0.368, 0.4776], ["O", "4a", 0.1177, 0.2189, 0.3859], ["O", "4a", 0.1531, 0.7017, 0.227], ["O", "4a", 0.2398, 0.001, 0.7359], ["O", "4a", 0.2418, 0.4315, 0.1342]], "relaxed_in": "r²SCAN+rVV10", "starting_structure": "a measured one from the Crystallography Open Database"}, "values": {"electron_mass_mₑ": 0.49, "electron_masses_by_direction_mₑ": {"along c": 0.33, "along a": 0.46, "along b": 1.1}, "electron_mass_within_layers_mₑ": 0.39, "electron_density_of_states_mass_mₑ": 0.54, "effective_density_of_conduction_states_at_300_K_per_cm3": 9.9e+18, "conduction_bottom_at": "zone-boundary point k = (0, 0.5, 0)", "distance_to_the_next_conduction_band_eV": 0.24, "hole_mass_mₑ": 4.1, "hole_masses_by_direction_mₑ": {"along a": 2.4, "along c": 3.8, "along b": 24}, "hole_mass_within_layers_mₑ": 2.9, "hole_density_of_states_mass_mₑ": 6.7, "effective_density_of_valence_states_at_300_K_per_cm3": 4.3e+20, "valence_top_at": "near k = (0.41, 0.49, 0)", "distance_to_the_next_valence_band_eV": 0.0}, "ground_state": {"method": "r²SCAN+rVV10", "program": "dft", "energy_above_hull_meV_per_atom": 0, "magnetic_order": "none"}, "notes_on_the_results": {"on_the_method": {"known_error": "We have no test on bands as narrow as its holes', whose masses depend strongly on the functional, and whose real carriers often hop as small polarons."}}, "run_times": {"this_property": ["r²SCAN+rVV10 single point with band energies, 6 runs (24 atoms, 24 k-points): from 17 s (bands at 36 k-points) to 1.9 min (bands at 245 k-points) on 16 vCPUs (AMD EPYC), summing to 6.6 min.", "r²SCAN+rVV10 single point with band energies (24 atoms, 24 k-points, bands at 1 k-point): 21 s on 4 vCPUs (AMD EPYC).", "BoltzTraP2, band interpolation and Boltzmann transport (24 atoms, 6 bands, 562 irreducible k-points): 11 s on 4 vCPUs (AMD EPYC).", "Together these used 1.8 vCPU-hours."]}}